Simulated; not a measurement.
{"series": "N on the O site in a stack of monoclinic HfO₂(001) on amorphous SiO₂, by its depth at interface 2, monoclinic HfO₂(001) over amorphous SiO₂", "what_changes": "its depth, and with it the local bonds and strain, and the potential of any built-in field, which in a glass is an accident of this small cell", "about": "These values are gathered from the members' own records, and the series may have further members that aren't given here. A pair of members is compared in the methods that have both. The methods disagree on it if two put it in opposite orders, each by more than any stated margin, and it's otherwise too close to tell if one is within that margin. Signs are counted likewise. A percentage is null where the mean size is within the margin. Agreement between methods doesn't show that they're right.", "quantities": [{"quantity": "the level +1/0, in eV over the valence edge of monoclinic HfO₂", "methods_and_checks": ["Plane-wave PAW DFT, with waves that fade out about a cutoff of 510 eV and end at 561, the one k-point (¼, ¼, ¼) and 0.01 eV of Gaussian smearing. The meta-GGA r²SCAN and the screened hybrid HSE06 each relaxed all the atoms, at a fixed lattice. Each cell is a periodic stack of 200 to 350 atoms or so, and a charge's images are corrected for in a model of layered dielectrics. Each charge has the lowest form that a search found near that site with the charge kept at the defect. Where a level lies outside the stack's gap, one of its charges is only metastable, and may lie several eV over a form that gives its carrier to the bands. A layer's band edges are calculated apart, in the same functional on a k-mesh, and lined up by the potential at its inner atoms. They are the bulk material's, and lack a thin layer's confinement, though a monolayer's are those of the lone sheet. A crystal's have r²SCAN's shift from spin–orbit coupling, which nothing else has, and a glass's lie in the tails of its bands. Against 10 measured levels of dangling bonds at Si and SiC under SiO₂, HSE06 was 0.58 eV off on average (28% of the gap). That failed our check, as it did no better between like cases than predicting no change. On Si its +1/0 levels were on average 0.31 eV too low (28%), and its 0/−1 levels 0.13 eV too high (12%). On SiC those of a C adatom over a second-layer C, which may not be the measured centre, were 2.01 eV too high (62%). Against 46 measured levels of main-group defects in bulk crystals, placed in the middle of such stacks' channels, HSE06 gave a value for 43, and was 0.13 eV off on average (7% of the gap). That missed our marks, but beat predicting no change between like cases. Against 24 measured levels of transition metals placed likewise, HSE06 was 0.18 eV off on average (13% of the gap). That passed our check. Against 9 measured levels in insulators, which are less surely assigned, HSE06 gave a value for 7, and was 0.54 eV off on average (8% of the insulator's calculated gap), mostly too low. That missed our marks, but beat predicting no change between like cases. Against 36 measured valence offsets at insulators, HSE06 was 0.73 eV off on average (36% of their size), mostly too low. That missed our marks, but beat predicting no change between like cases. HSE06's isotropic hyperfine couplings were a median of 22% from 9 measured ones. That missed our marks, but beat predicting no change between like cases."], "members": [{"member": "6.3 Å into the amorphous SiO₂ from interface 2, monoclinic HfO₂(001) over amorphous SiO₂ (at O247, which was bonded to two Si)", "HSE06": 0.55, "HISS": 1.13, "TASK": 0.21}, {"member": "2.0 Å into the amorphous SiO₂ from interface 2, monoclinic HfO₂(001) over amorphous SiO₂ (at O229, which was bonded to two Si)", "HSE06": 0.63, "HISS": 0.93, "TASK": -0.05, "r²SCAN": -0.27}, {"member": "0.6 Å into the amorphous SiO₂ from interface 2, monoclinic HfO₂(001) over amorphous SiO₂ (at O139, which was bonded to one Hf and one Si)", "note": "In HSE06 these two charges are never the lowest together. In HSE06 these atoms have left their sites in the clean stack, by up to 8.2 Å: in charge +5 and +4, N268 and O217; in charge +3, O217. The energies and levels of such a charge include that rearrangement. In charge +4 and 0 the atoms ended in different forms in HSE06 and r²SCAN, so part of their difference is one of structure. In HSE06's charge +5 and +4 the stack has rebonded well beyond the defect, and an atom over 5 Å away has moved by over 1 Å. Its energy and levels include that rearrangement. A cell of twice the area moves HSE06's energy of charge +5 by +0.91 eV and +4 by +0.38 eV, so the values aren't converged to better than that.", "HSE06": 2.52, "HISS": 3.07, "TASK": 1.54, "r²SCAN": 1.57}, {"member": "0.5 Å into the monoclinic HfO₂ from interface 2, monoclinic HfO₂(001) over amorphous SiO₂ (at O212, which was bonded to two Hf and one Si)", "note": "In HSE06's charge +3, +2 and +1 the stack's own anions have bonded to each other (O216–O239), which takes two holes. A level that makes such a bond may be the stack's own, and the search reaches it beside only some defects. ", "HSE06": 1.04, "HISS": 1.39, "TASK": 0.48, "r²SCAN": 0.1}, {"member": "0.9 Å into the monoclinic HfO₂ from interface 2, monoclinic HfO₂(001) over amorphous SiO₂ (at O131, which was bonded to two Hf)", "note": "In HSE06 these two charges are never the lowest together. In HSE06 these atoms have left their sites in the clean stack, by up to 3.0 Å: in charge +5, O203; in charge +2, O143 and O234. The energies and levels of such a charge include that rearrangement. A cell of twice the area moves HSE06's energy of charge +4 by -0.18 eV and +3 by -0.23 eV, so the values aren't converged to better than that. In a cell of twice the area, charge +5 relaxed to other bonds, which is part of its change there.", "HSE06": 2.65, "HISS": 3.07, "TASK": 1.97, "r²SCAN": 1.77}, {"member": "2.5 Å into the monoclinic HfO₂ from interface 2, monoclinic HfO₂(001) over amorphous SiO₂ (at O120, which was bonded to four Hf)", "note": "In HSE06 these two charges are never the lowest together. In HSE06 these atoms have left their sites in the clean stack, by up to 2.7 Å: in charge +5, N268, Hf4 and O209; in charge +4, Hf4; in charge +3, Hf4 and O209. The energies and levels of such a charge include that rearrangement. In charge +3 the atoms ended in different forms in HSE06 and r²SCAN, so part of their difference is one of structure. ", "HSE06": 2.51, "HISS": 2.96, "TASK": 1.74, "r²SCAN": 1.59}, {"member": "5.9 Å into the monoclinic HfO₂ from interface 2, monoclinic HfO₂(001) over amorphous SiO₂ (at O51, which was bonded to three Hf)", "note": "In HSE06 these two charges are never the lowest together. In HSE06's charge +5 and +4 every held start rebonded, so that the defect left the site at which it was made, or spread into the glass. A level to a charge that stayed includes that rearrangement, which needn't be undone when the carrier returns. In HSE06 these atoms have left their sites in the clean stack, by up to 2.4 Å: in charge +3 and +1, O124. The energies and levels of such a charge include that rearrangement. A cell of twice the area moves HSE06's energy of charge +5 by +0.51 eV and +4 by +0.31 eV, so the values aren't converged to better than that. In HSE06 the far atoms' potential fits the model of charge +5 poorly, so its correction is less sure.", "HSE06": 2.12, "HISS": 2.56, "TASK": 1.28, "r²SCAN": 1.26}], "agreement": {"margin": 0.05, "HISS against HSE06": {"on_each_member's_sign": {"agree": 7, "disagree": 0}, "on_each_pair's_order": {"agree": 18, "disagree": 1, "too_close_to_tell": 2}, "mean_difference": 0.441, "mean_absolute_difference_as_percent_of_the_mean_size": 25.7, "mean_absolute_difference_in_changes_between_members_as_percent_of_their_mean_size": 11.0}, "TASK against HSE06": {"on_each_member's_sign": {"agree": 6, "disagree": 0, "too_close_to_tell": 1}, "on_each_pair's_order": {"agree": 19, "disagree": 1, "too_close_to_tell": 1}, "mean_difference": -0.693, "mean_absolute_difference_as_percent_of_the_mean_size": 40.3, "mean_absolute_difference_in_changes_between_members_as_percent_of_their_mean_size": 22.3}, "r²SCAN against HSE06": {"on_each_member's_sign": {"agree": 5, "disagree": 1}, "on_each_pair's_order": {"agree": 14, "disagree": 0, "too_close_to_tell": 1}, "mean_difference": -0.908, "mean_absolute_difference_as_percent_of_the_mean_size": 47.5, "mean_absolute_difference_in_changes_between_members_as_percent_of_their_mean_size": 4.4}}}, {"quantity": "the level 0/−1, in eV over the valence edge of monoclinic HfO₂", "methods_and_checks": ["Plane-wave PAW DFT, with waves that fade out about a cutoff of 510 eV and end at 561, the one k-point (¼, ¼, ¼) and 0.01 eV of Gaussian smearing. The meta-GGA r²SCAN and the screened hybrid HSE06 each relaxed all the atoms, at a fixed lattice. Each cell is a periodic stack of 200 to 350 atoms or so, and a charge's images are corrected for in a model of layered dielectrics. Each charge has the lowest form that a search found near that site with the charge kept at the defect. Where a level lies outside the stack's gap, one of its charges is only metastable, and may lie several eV over a form that gives its carrier to the bands. A layer's band edges are calculated apart, in the same functional on a k-mesh, and lined up by the potential at its inner atoms. They are the bulk material's, and lack a thin layer's confinement, though a monolayer's are those of the lone sheet. A crystal's have r²SCAN's shift from spin–orbit coupling, which nothing else has, and a glass's lie in the tails of its bands. Against 10 measured levels of dangling bonds at Si and SiC under SiO₂, HSE06 was 0.58 eV off on average (28% of the gap). That failed our check, as it did no better between like cases than predicting no change. On Si its +1/0 levels were on average 0.31 eV too low (28%), and its 0/−1 levels 0.13 eV too high (12%). On SiC those of a C adatom over a second-layer C, which may not be the measured centre, were 2.01 eV too high (62%). Against 46 measured levels of main-group defects in bulk crystals, placed in the middle of such stacks' channels, HSE06 gave a value for 43, and was 0.13 eV off on average (7% of the gap). That missed our marks, but beat predicting no change between like cases. Against 24 measured levels of transition metals placed likewise, HSE06 was 0.18 eV off on average (13% of the gap). That passed our check. Against 9 measured levels in insulators, which are less surely assigned, HSE06 gave a value for 7, and was 0.54 eV off on average (8% of the insulator's calculated gap), mostly too low. That missed our marks, but beat predicting no change between like cases. Against 36 measured valence offsets at insulators, HSE06 was 0.73 eV off on average (36% of their size), mostly too low. That missed our marks, but beat predicting no change between like cases. HSE06's isotropic hyperfine couplings were a median of 22% from 9 measured ones. That missed our marks, but beat predicting no change between like cases."], "members": [{"member": "6.3 Å into the amorphous SiO₂ from interface 2, monoclinic HfO₂(001) over amorphous SiO₂ (at O247, which was bonded to two Si)", "HSE06": 3.12, "HISS": 3.87, "TASK": 2.49, "r²SCAN": 2.37}, {"member": "2.0 Å into the amorphous SiO₂ from interface 2, monoclinic HfO₂(001) over amorphous SiO₂ (at O229, which was bonded to two Si)", "HSE06": 2.8, "HISS": 3.51, "TASK": 2.13, "r²SCAN": 2.05}, {"member": "0.6 Å into the amorphous SiO₂ from interface 2, monoclinic HfO₂(001) over amorphous SiO₂ (at O139, which was bonded to one Hf and one Si)", "note": "In HSE06 these two charges are never the lowest together. In HSE06 these atoms have left their sites in the clean stack, by up to 8.2 Å: in charge +5 and +4, N268 and O217; in charge +3, O217. The energies and levels of such a charge include that rearrangement. In charge +4 and 0 the atoms ended in different forms in HSE06 and r²SCAN, so part of their difference is one of structure. In HSE06's charge +5 and +4 the stack has rebonded well beyond the defect, and an atom over 5 Å away has moved by over 1 Å. Its energy and levels include that rearrangement. A cell of twice the area moves HSE06's energy of charge +5 by +0.91 eV and +4 by +0.38 eV, so the values aren't converged to better than that.", "HSE06": 2.42, "HISS": 3.13, "TASK": 1.54, "r²SCAN": 1.7}, {"member": "0.5 Å into the monoclinic HfO₂ from interface 2, monoclinic HfO₂(001) over amorphous SiO₂ (at O212, which was bonded to two Hf and one Si)", "note": "In HSE06's charge +3, +2 and +1 the stack's own anions have bonded to each other (O216–O239), which takes two holes. A level that makes such a bond may be the stack's own, and the search reaches it beside only some defects. ", "HSE06": 2.14, "HISS": 2.81, "TASK": 1.52, "r²SCAN": 1.45}, {"member": "0.9 Å into the monoclinic HfO₂ from interface 2, monoclinic HfO₂(001) over amorphous SiO₂ (at O131, which was bonded to two Hf)", "note": "In HSE06 these two charges are never the lowest together. In HSE06 these atoms have left their sites in the clean stack, by up to 3.0 Å: in charge +5, O203; in charge +2, O143 and O234. The energies and levels of such a charge include that rearrangement. A cell of twice the area moves HSE06's energy of charge +4 by -0.18 eV and +3 by -0.23 eV, so the values aren't converged to better than that. In a cell of twice the area, charge +5 relaxed to other bonds, which is part of its change there.", "HSE06": 2.48, "HISS": 3.25, "TASK": 1.71, "r²SCAN": 1.74}, {"member": "2.5 Å into the monoclinic HfO₂ from interface 2, monoclinic HfO₂(001) over amorphous SiO₂ (at O120, which was bonded to four Hf)", "note": "In HSE06 these two charges are never the lowest together. In HSE06 these atoms have left their sites in the clean stack, by up to 2.7 Å: in charge +5, N268, Hf4 and O209; in charge +4, Hf4; in charge +3, Hf4 and O209. The energies and levels of such a charge include that rearrangement. In charge +3 the atoms ended in different forms in HSE06 and r²SCAN, so part of their difference is one of structure. ", "HSE06": 1.81, "HISS": 2.45, "TASK": 1.26, "r²SCAN": 1.13}, {"member": "5.9 Å into the monoclinic HfO₂ from interface 2, monoclinic HfO₂(001) over amorphous SiO₂ (at O51, which was bonded to three Hf)", "note": "In HSE06's charge +5 and +4 every held start rebonded, so that the defect left the site at which it was made, or spread into the glass. A level to a charge that stayed includes that rearrangement, which needn't be undone when the carrier returns. In HSE06 these atoms have left their sites in the clean stack, by up to 2.4 Å: in charge +3 and +1, O124. The energies and levels of such a charge include that rearrangement. A cell of twice the area moves HSE06's energy of charge +5 by +0.51 eV and +4 by +0.31 eV, so the values aren't converged to better than that. In HSE06 the far atoms' potential fits the model of charge +5 poorly, so its correction is less sure.", "HSE06": 2.16, "HISS": 2.87, "TASK": 1.54, "r²SCAN": 1.43}], "agreement": {"margin": 0.05, "HISS against HSE06": {"on_each_member's_sign": {"agree": 7, "disagree": 0}, "on_each_pair's_order": {"agree": 20, "disagree": 0, "too_close_to_tell": 1}, "mean_difference": 0.709, "mean_absolute_difference_as_percent_of_the_mean_size": 29.3, "mean_absolute_difference_in_changes_between_members_as_percent_of_their_mean_size": 9.9}, "TASK against HSE06": {"on_each_member's_sign": {"agree": 7, "disagree": 0}, "on_each_pair's_order": {"agree": 18, "disagree": 0, "too_close_to_tell": 3}, "mean_difference": -0.677, "mean_absolute_difference_as_percent_of_the_mean_size": 28.0, "mean_absolute_difference_in_changes_between_members_as_percent_of_their_mean_size": 24.1}, "r²SCAN against HSE06": {"on_each_member's_sign": {"agree": 7, "disagree": 0}, "on_each_pair's_order": {"agree": 19, "disagree": 0, "too_close_to_tell": 2}, "mean_difference": -0.723, "mean_absolute_difference_as_percent_of_the_mean_size": 29.9, "mean_absolute_difference_in_changes_between_members_as_percent_of_their_mean_size": 6.3}}}, {"quantity": "the formation energy of charge +1, in eV, with atoms exchanged with their elements and the Fermi level at the valence edge of monoclinic HfO₂", "methods_and_checks": ["Plane-wave PAW DFT, with waves that fade out about a cutoff of 510 eV and end at 561, the one k-point (¼, ¼, ¼) and 0.01 eV of Gaussian smearing. The meta-GGA r²SCAN and the screened hybrid HSE06 each relaxed all the atoms, at a fixed lattice. Each cell is a periodic stack of 200 to 350 atoms or so, and a charge's images are corrected for in a model of layered dielectrics. Each charge has the lowest form that a search found near that site with the charge kept at the defect. Where a level lies outside the stack's gap, one of its charges is only metastable, and may lie several eV over a form that gives its carrier to the bands. A layer's band edges are calculated apart, in the same functional on a k-mesh, and lined up by the potential at its inner atoms. They are the bulk material's, and lack a thin layer's confinement, though a monolayer's are those of the lone sheet. A crystal's have r²SCAN's shift from spin–orbit coupling, which nothing else has, and a glass's lie in the tails of its bands. Against 10 measured levels of dangling bonds at Si and SiC under SiO₂, HSE06 was 0.58 eV off on average (28% of the gap). That failed our check, as it did no better between like cases than predicting no change. On Si its +1/0 levels were on average 0.31 eV too low (28%), and its 0/−1 levels 0.13 eV too high (12%). On SiC those of a C adatom over a second-layer C, which may not be the measured centre, were 2.01 eV too high (62%). Against 46 measured levels of main-group defects in bulk crystals, placed in the middle of such stacks' channels, HSE06 gave a value for 43, and was 0.13 eV off on average (7% of the gap). That missed our marks, but beat predicting no change between like cases. Against 24 measured levels of transition metals placed likewise, HSE06 was 0.18 eV off on average (13% of the gap). That passed our check. Against 9 measured levels in insulators, which are less surely assigned, HSE06 gave a value for 7, and was 0.54 eV off on average (8% of the insulator's calculated gap), mostly too low. That missed our marks, but beat predicting no change between like cases. Against 36 measured valence offsets at insulators, HSE06 was 0.73 eV off on average (36% of their size), mostly too low. That missed our marks, but beat predicting no change between like cases. HSE06's isotropic hyperfine couplings were a median of 22% from 9 measured ones. That missed our marks, but beat predicting no change between like cases."], "members": [{"member": "6.3 Å into the amorphous SiO₂ from interface 2, monoclinic HfO₂(001) over amorphous SiO₂ (at O247, which was bonded to two Si)", "HSE06": 4.78, "HISS": 4.31}, {"member": "2.0 Å into the amorphous SiO₂ from interface 2, monoclinic HfO₂(001) over amorphous SiO₂ (at O229, which was bonded to two Si)", "HSE06": 4.74, "HISS": 4.55, "r²SCAN": 5.56}, {"member": "0.6 Å into the amorphous SiO₂ from interface 2, monoclinic HfO₂(001) over amorphous SiO₂ (at O139, which was bonded to one Hf and one Si)", "note": "In HSE06 these atoms have left their sites in the clean stack, by up to 8.2 Å: in charge +5 and +4, N268 and O217; in charge +3, O217. The energies and levels of such a charge include that rearrangement. In charge +4 and 0 the atoms ended in different forms in HSE06 and r²SCAN, so part of their difference is one of structure. In HSE06's charge +5 and +4 the stack has rebonded well beyond the defect, and an atom over 5 Å away has moved by over 1 Å. Its energy and levels include that rearrangement. A cell of twice the area moves HSE06's energy of charge +5 by +0.91 eV and +4 by +0.38 eV, so the values aren't converged to better than that.", "HSE06": 2.78, "HISS": 2.4, "r²SCAN": 3.65}, {"member": "0.5 Å into the monoclinic HfO₂ from interface 2, monoclinic HfO₂(001) over amorphous SiO₂ (at O212, which was bonded to two Hf and one Si)", "note": "In HSE06's charge +3, +2 and +1 the stack's own anions have bonded to each other (O216–O239), which takes two holes. A level that makes such a bond may be the stack's own, and the search reaches it beside only some defects. ", "HSE06": 4.03, "HISS": 3.8, "r²SCAN": 4.88}, {"member": "0.9 Å into the monoclinic HfO₂ from interface 2, monoclinic HfO₂(001) over amorphous SiO₂ (at O131, which was bonded to two Hf)", "note": "In HSE06 these atoms have left their sites in the clean stack, by up to 3.0 Å: in charge +5, O203; in charge +2, O143 and O234. The energies and levels of such a charge include that rearrangement. A cell of twice the area moves HSE06's energy of charge +4 by -0.18 eV and +3 by -0.23 eV, so the values aren't converged to better than that. In a cell of twice the area, charge +5 relaxed to other bonds, which is part of its change there.", "HSE06": 3.01, "HISS": 2.68, "r²SCAN": 3.81}, {"member": "2.5 Å into the monoclinic HfO₂ from interface 2, monoclinic HfO₂(001) over amorphous SiO₂ (at O120, which was bonded to four Hf)", "note": "In HSE06 these atoms have left their sites in the clean stack, by up to 2.7 Å: in charge +5, N268, Hf4 and O209; in charge +4, Hf4; in charge +3, Hf4 and O209. The energies and levels of such a charge include that rearrangement. In charge +3 the atoms ended in different forms in HSE06 and r²SCAN, so part of their difference is one of structure. ", "HSE06": 3.1, "HISS": 2.84, "r²SCAN": 3.93}, {"member": "5.9 Å into the monoclinic HfO₂ from interface 2, monoclinic HfO₂(001) over amorphous SiO₂ (at O51, which was bonded to three Hf)", "note": "In HSE06's charge +5 and +4 every held start rebonded, so that the defect left the site at which it was made, or spread into the glass. A level to a charge that stayed includes that rearrangement, which needn't be undone when the carrier returns. In HSE06 these atoms have left their sites in the clean stack, by up to 2.4 Å: in charge +3 and +1, O124. The energies and levels of such a charge include that rearrangement. A cell of twice the area moves HSE06's energy of charge +5 by +0.51 eV and +4 by +0.31 eV, so the values aren't converged to better than that. In HSE06 the far atoms' potential fits the model of charge +5 poorly, so its correction is less sure.", "HSE06": 3.52, "HISS": 3.2, "r²SCAN": 4.31}], "agreement": {"margin": 0.05, "all methods": {"on_each_member's_sign": {"agree": 7, "disagree": 0}, "on_each_pair's_order": {"agree": 20, "disagree": 0, "too_close_to_tell": 1}}, "HISS against HSE06": {"on_each_member's_sign": {"agree": 7, "disagree": 0}, "on_each_pair's_order": {"agree": 20, "disagree": 0, "too_close_to_tell": 1}, "mean_difference": -0.311, "mean_absolute_difference_as_percent_of_the_mean_size": 8.4, "mean_absolute_difference_in_changes_between_members_as_percent_of_their_mean_size": 11.6}, "r²SCAN against HSE06": {"on_each_member's_sign": {"agree": 6, "disagree": 0}, "on_each_pair's_order": {"agree": 15, "disagree": 0}, "mean_difference": 0.827, "mean_absolute_difference_as_percent_of_the_mean_size": 23.4, "mean_absolute_difference_in_changes_between_members_as_percent_of_their_mean_size": 4.2}}}, {"quantity": "the formation energy of charge 0, in eV, with atoms exchanged with their elements", "methods_and_checks": ["Plane-wave PAW DFT, with waves that fade out about a cutoff of 510 eV and end at 561, the one k-point (¼, ¼, ¼) and 0.01 eV of Gaussian smearing. The meta-GGA r²SCAN and the screened hybrid HSE06 each relaxed all the atoms, at a fixed lattice. Each cell is a periodic stack of 200 to 350 atoms or so, and a charge's images are corrected for in a model of layered dielectrics. Each charge has the lowest form that a search found near that site with the charge kept at the defect. Where a level lies outside the stack's gap, one of its charges is only metastable, and may lie several eV over a form that gives its carrier to the bands. A layer's band edges are calculated apart, in the same functional on a k-mesh, and lined up by the potential at its inner atoms. They are the bulk material's, and lack a thin layer's confinement, though a monolayer's are those of the lone sheet. A crystal's have r²SCAN's shift from spin–orbit coupling, which nothing else has, and a glass's lie in the tails of its bands. Against 10 measured levels of dangling bonds at Si and SiC under SiO₂, HSE06 was 0.58 eV off on average (28% of the gap). That failed our check, as it did no better between like cases than predicting no change. On Si its +1/0 levels were on average 0.31 eV too low (28%), and its 0/−1 levels 0.13 eV too high (12%). On SiC those of a C adatom over a second-layer C, which may not be the measured centre, were 2.01 eV too high (62%). Against 46 measured levels of main-group defects in bulk crystals, placed in the middle of such stacks' channels, HSE06 gave a value for 43, and was 0.13 eV off on average (7% of the gap). That missed our marks, but beat predicting no change between like cases. Against 24 measured levels of transition metals placed likewise, HSE06 was 0.18 eV off on average (13% of the gap). That passed our check. Against 9 measured levels in insulators, which are less surely assigned, HSE06 gave a value for 7, and was 0.54 eV off on average (8% of the insulator's calculated gap), mostly too low. That missed our marks, but beat predicting no change between like cases. Against 36 measured valence offsets at insulators, HSE06 was 0.73 eV off on average (36% of their size), mostly too low. That missed our marks, but beat predicting no change between like cases. HSE06's isotropic hyperfine couplings were a median of 22% from 9 measured ones. That missed our marks, but beat predicting no change between like cases."], "members": [{"member": "6.3 Å into the amorphous SiO₂ from interface 2, monoclinic HfO₂(001) over amorphous SiO₂ (at O247, which was bonded to two Si)", "HSE06": 5.33, "HISS": 5.45, "r²SCAN": 5.25}, {"member": "2.0 Å into the amorphous SiO₂ from interface 2, monoclinic HfO₂(001) over amorphous SiO₂ (at O229, which was bonded to two Si)", "HSE06": 5.37, "HISS": 5.48, "r²SCAN": 5.29}, {"member": "0.6 Å into the amorphous SiO₂ from interface 2, monoclinic HfO₂(001) over amorphous SiO₂ (at O139, which was bonded to one Hf and one Si)", "note": "In HSE06 these atoms have left their sites in the clean stack, by up to 8.2 Å: in charge +5 and +4, N268 and O217; in charge +3, O217. The energies and levels of such a charge include that rearrangement. In charge +4 and 0 the atoms ended in different forms in HSE06 and r²SCAN, so part of their difference is one of structure. In HSE06's charge +5 and +4 the stack has rebonded well beyond the defect, and an atom over 5 Å away has moved by over 1 Å. Its energy and levels include that rearrangement. A cell of twice the area moves HSE06's energy of charge +5 by +0.91 eV and +4 by +0.38 eV, so the values aren't converged to better than that.", "HSE06": 5.3, "HISS": 5.47, "r²SCAN": 5.22}, {"member": "0.5 Å into the monoclinic HfO₂ from interface 2, monoclinic HfO₂(001) over amorphous SiO₂ (at O212, which was bonded to two Hf and one Si)", "note": "In HSE06's charge +3, +2 and +1 the stack's own anions have bonded to each other (O216–O239), which takes two holes. A level that makes such a bond may be the stack's own, and the search reaches it beside only some defects. ", "HSE06": 5.08, "HISS": 5.19, "r²SCAN": 4.98}, {"member": "0.9 Å into the monoclinic HfO₂ from interface 2, monoclinic HfO₂(001) over amorphous SiO₂ (at O131, which was bonded to two Hf)", "note": "In HSE06 these atoms have left their sites in the clean stack, by up to 3.0 Å: in charge +5, O203; in charge +2, O143 and O234. The energies and levels of such a charge include that rearrangement. A cell of twice the area moves HSE06's energy of charge +4 by -0.18 eV and +3 by -0.23 eV, so the values aren't converged to better than that. In a cell of twice the area, charge +5 relaxed to other bonds, which is part of its change there.", "HSE06": 5.67, "HISS": 5.75, "r²SCAN": 5.58}, {"member": "2.5 Å into the monoclinic HfO₂ from interface 2, monoclinic HfO₂(001) over amorphous SiO₂ (at O120, which was bonded to four Hf)", "note": "In HSE06 these atoms have left their sites in the clean stack, by up to 2.7 Å: in charge +5, N268, Hf4 and O209; in charge +4, Hf4; in charge +3, Hf4 and O209. The energies and levels of such a charge include that rearrangement. In charge +3 the atoms ended in different forms in HSE06 and r²SCAN, so part of their difference is one of structure. ", "HSE06": 5.61, "HISS": 5.8, "r²SCAN": 5.52}, {"member": "5.9 Å into the monoclinic HfO₂ from interface 2, monoclinic HfO₂(001) over amorphous SiO₂ (at O51, which was bonded to three Hf)", "note": "In HSE06's charge +5 and +4 every held start rebonded, so that the defect left the site at which it was made, or spread into the glass. A level to a charge that stayed includes that rearrangement, which needn't be undone when the carrier returns. In HSE06 these atoms have left their sites in the clean stack, by up to 2.4 Å: in charge +3 and +1, O124. The energies and levels of such a charge include that rearrangement. A cell of twice the area moves HSE06's energy of charge +5 by +0.51 eV and +4 by +0.31 eV, so the values aren't converged to better than that. In HSE06 the far atoms' potential fits the model of charge +5 poorly, so its correction is less sure.", "HSE06": 5.64, "HISS": 5.76, "r²SCAN": 5.57}], "agreement": {"margin": 0.05, "all methods": {"on_each_member's_sign": {"agree": 7, "disagree": 0}, "on_each_pair's_order": {"agree": 15, "disagree": 0, "too_close_to_tell": 6}}, "HISS against HSE06": {"on_each_member's_sign": {"agree": 7, "disagree": 0}, "on_each_pair's_order": {"agree": 15, "disagree": 0, "too_close_to_tell": 6}, "mean_difference": 0.129, "mean_absolute_difference_as_percent_of_the_mean_size": 2.4, "mean_absolute_difference_in_changes_between_members_as_percent_of_their_mean_size": 16.8}, "r²SCAN against HSE06": {"on_each_member's_sign": {"agree": 7, "disagree": 0}, "on_each_pair's_order": {"agree": 17, "disagree": 0, "too_close_to_tell": 4}, "mean_difference": -0.0843, "mean_absolute_difference_as_percent_of_the_mean_size": 1.6, "mean_absolute_difference_in_changes_between_members_as_percent_of_their_mean_size": 4.4}}}, {"quantity": "the formation energy of charge −1, in eV, with atoms exchanged with their elements and the Fermi level at the valence edge of monoclinic HfO₂", "methods_and_checks": ["Plane-wave PAW DFT, with waves that fade out about a cutoff of 510 eV and end at 561, the one k-point (¼, ¼, ¼) and 0.01 eV of Gaussian smearing. The meta-GGA r²SCAN and the screened hybrid HSE06 each relaxed all the atoms, at a fixed lattice. Each cell is a periodic stack of 200 to 350 atoms or so, and a charge's images are corrected for in a model of layered dielectrics. Each charge has the lowest form that a search found near that site with the charge kept at the defect. Where a level lies outside the stack's gap, one of its charges is only metastable, and may lie several eV over a form that gives its carrier to the bands. A layer's band edges are calculated apart, in the same functional on a k-mesh, and lined up by the potential at its inner atoms. They are the bulk material's, and lack a thin layer's confinement, though a monolayer's are those of the lone sheet. A crystal's have r²SCAN's shift from spin–orbit coupling, which nothing else has, and a glass's lie in the tails of its bands. Against 10 measured levels of dangling bonds at Si and SiC under SiO₂, HSE06 was 0.58 eV off on average (28% of the gap). That failed our check, as it did no better between like cases than predicting no change. On Si its +1/0 levels were on average 0.31 eV too low (28%), and its 0/−1 levels 0.13 eV too high (12%). On SiC those of a C adatom over a second-layer C, which may not be the measured centre, were 2.01 eV too high (62%). Against 46 measured levels of main-group defects in bulk crystals, placed in the middle of such stacks' channels, HSE06 gave a value for 43, and was 0.13 eV off on average (7% of the gap). That missed our marks, but beat predicting no change between like cases. Against 24 measured levels of transition metals placed likewise, HSE06 was 0.18 eV off on average (13% of the gap). That passed our check. Against 9 measured levels in insulators, which are less surely assigned, HSE06 gave a value for 7, and was 0.54 eV off on average (8% of the insulator's calculated gap), mostly too low. That missed our marks, but beat predicting no change between like cases. Against 36 measured valence offsets at insulators, HSE06 was 0.73 eV off on average (36% of their size), mostly too low. That missed our marks, but beat predicting no change between like cases. HSE06's isotropic hyperfine couplings were a median of 22% from 9 measured ones. That missed our marks, but beat predicting no change between like cases."], "members": [{"member": "6.3 Å into the amorphous SiO₂ from interface 2, monoclinic HfO₂(001) over amorphous SiO₂ (at O247, which was bonded to two Si)", "HSE06": 8.45, "HISS": 9.32, "r²SCAN": 7.62}, {"member": "2.0 Å into the amorphous SiO₂ from interface 2, monoclinic HfO₂(001) over amorphous SiO₂ (at O229, which was bonded to two Si)", "HSE06": 8.17, "HISS": 8.99, "r²SCAN": 7.34}, {"member": "0.6 Å into the amorphous SiO₂ from interface 2, monoclinic HfO₂(001) over amorphous SiO₂ (at O139, which was bonded to one Hf and one Si)", "note": "In HSE06 these atoms have left their sites in the clean stack, by up to 8.2 Å: in charge +5 and +4, N268 and O217; in charge +3, O217. The energies and levels of such a charge include that rearrangement. In charge +4 and 0 the atoms ended in different forms in HSE06 and r²SCAN, so part of their difference is one of structure. In HSE06's charge +5 and +4 the stack has rebonded well beyond the defect, and an atom over 5 Å away has moved by over 1 Å. Its energy and levels include that rearrangement. A cell of twice the area moves HSE06's energy of charge +5 by +0.91 eV and +4 by +0.38 eV, so the values aren't converged to better than that.", "HSE06": 7.72, "HISS": 8.59, "r²SCAN": 6.92}, {"member": "0.5 Å into the monoclinic HfO₂ from interface 2, monoclinic HfO₂(001) over amorphous SiO₂ (at O212, which was bonded to two Hf and one Si)", "note": "In HSE06's charge +3, +2 and +1 the stack's own anions have bonded to each other (O216–O239), which takes two holes. A level that makes such a bond may be the stack's own, and the search reaches it beside only some defects. ", "HSE06": 7.22, "HISS": 8.01, "r²SCAN": 6.44}, {"member": "0.9 Å into the monoclinic HfO₂ from interface 2, monoclinic HfO₂(001) over amorphous SiO₂ (at O131, which was bonded to two Hf)", "note": "In HSE06 these atoms have left their sites in the clean stack, by up to 3.0 Å: in charge +5, O203; in charge +2, O143 and O234. The energies and levels of such a charge include that rearrangement. A cell of twice the area moves HSE06's energy of charge +4 by -0.18 eV and +3 by -0.23 eV, so the values aren't converged to better than that. In a cell of twice the area, charge +5 relaxed to other bonds, which is part of its change there.", "HSE06": 8.15, "HISS": 9.0, "r²SCAN": 7.31}, {"member": "2.5 Å into the monoclinic HfO₂ from interface 2, monoclinic HfO₂(001) over amorphous SiO₂ (at O120, which was bonded to four Hf)", "note": "In HSE06 these atoms have left their sites in the clean stack, by up to 2.7 Å: in charge +5, N268, Hf4 and O209; in charge +4, Hf4; in charge +3, Hf4 and O209. The energies and levels of such a charge include that rearrangement. In charge +3 the atoms ended in different forms in HSE06 and r²SCAN, so part of their difference is one of structure. ", "HSE06": 7.42, "HISS": 8.25, "r²SCAN": 6.66}, {"member": "5.9 Å into the monoclinic HfO₂ from interface 2, monoclinic HfO₂(001) over amorphous SiO₂ (at O51, which was bonded to three Hf)", "note": "In HSE06's charge +5 and +4 every held start rebonded, so that the defect left the site at which it was made, or spread into the glass. A level to a charge that stayed includes that rearrangement, which needn't be undone when the carrier returns. In HSE06 these atoms have left their sites in the clean stack, by up to 2.4 Å: in charge +3 and +1, O124. The energies and levels of such a charge include that rearrangement. A cell of twice the area moves HSE06's energy of charge +5 by +0.51 eV and +4 by +0.31 eV, so the values aren't converged to better than that. In HSE06 the far atoms' potential fits the model of charge +5 poorly, so its correction is less sure.", "HSE06": 7.8, "HISS": 8.62, "r²SCAN": 7.0}], "agreement": {"margin": 0.05, "all methods": {"on_each_member's_sign": {"agree": 7, "disagree": 0}, "on_each_pair's_order": {"agree": 19, "disagree": 0, "too_close_to_tell": 2}}, "HISS against HSE06": {"on_each_member's_sign": {"agree": 7, "disagree": 0}, "on_each_pair's_order": {"agree": 19, "disagree": 0, "too_close_to_tell": 2}, "mean_difference": 0.836, "mean_absolute_difference_as_percent_of_the_mean_size": 10.6, "mean_absolute_difference_in_changes_between_members_as_percent_of_their_mean_size": 6.6}, "r²SCAN against HSE06": {"on_each_member's_sign": {"agree": 7, "disagree": 0}, "on_each_pair's_order": {"agree": 20, "disagree": 0, "too_close_to_tell": 1}, "mean_difference": -0.806, "mean_absolute_difference_as_percent_of_the_mean_size": 10.3, "mean_absolute_difference_in_changes_between_members_as_percent_of_their_mean_size": 6.6}}}, {"quantity": "the level +5/+4, in eV over the valence edge of monoclinic HfO₂", "methods_and_checks": ["Plane-wave PAW DFT, with waves that fade out about a cutoff of 510 eV and end at 561, the one k-point (¼, ¼, ¼) and 0.01 eV of Gaussian smearing. The meta-GGA r²SCAN and the screened hybrid HSE06 each relaxed all the atoms, at a fixed lattice. Each cell is a periodic stack of 200 to 350 atoms or so, and a charge's images are corrected for in a model of layered dielectrics. Each charge has the lowest form that a search found near that site with the charge kept at the defect. Where a level lies outside the stack's gap, one of its charges is only metastable, and may lie several eV over a form that gives its carrier to the bands. A layer's band edges are calculated apart, in the same functional on a k-mesh, and lined up by the potential at its inner atoms. They are the bulk material's, and lack a thin layer's confinement, though a monolayer's are those of the lone sheet. A crystal's have r²SCAN's shift from spin–orbit coupling, which nothing else has, and a glass's lie in the tails of its bands. Against 10 measured levels of dangling bonds at Si and SiC under SiO₂, HSE06 was 0.58 eV off on average (28% of the gap). That failed our check, as it did no better between like cases than predicting no change. On Si its +1/0 levels were on average 0.31 eV too low (28%), and its 0/−1 levels 0.13 eV too high (12%). On SiC those of a C adatom over a second-layer C, which may not be the measured centre, were 2.01 eV too high (62%). Against 46 measured levels of main-group defects in bulk crystals, placed in the middle of such stacks' channels, HSE06 gave a value for 43, and was 0.13 eV off on average (7% of the gap). That missed our marks, but beat predicting no change between like cases. Against 24 measured levels of transition metals placed likewise, HSE06 was 0.18 eV off on average (13% of the gap). That passed our check. Against 9 measured levels in insulators, which are less surely assigned, HSE06 gave a value for 7, and was 0.54 eV off on average (8% of the insulator's calculated gap), mostly too low. That missed our marks, but beat predicting no change between like cases. Against 36 measured valence offsets at insulators, HSE06 was 0.73 eV off on average (36% of their size), mostly too low. That missed our marks, but beat predicting no change between like cases. HSE06's isotropic hyperfine couplings were a median of 22% from 9 measured ones. That missed our marks, but beat predicting no change between like cases."], "members": [{"member": "0.6 Å into the amorphous SiO₂ from interface 2, monoclinic HfO₂(001) over amorphous SiO₂ (at O139, which was bonded to one Hf and one Si)", "note": "In HSE06 these atoms have left their sites in the clean stack, by up to 8.2 Å: in charge +5 and +4, N268 and O217; in charge +3, O217. The energies and levels of such a charge include that rearrangement. In charge +4 and 0 the atoms ended in different forms in HSE06 and r²SCAN, so part of their difference is one of structure. In HSE06's charge +5 and +4 the stack has rebonded well beyond the defect, and an atom over 5 Å away has moved by over 1 Å. Its energy and levels include that rearrangement. A cell of twice the area moves HSE06's energy of charge +5 by +0.91 eV and +4 by +0.38 eV, so the values aren't converged to better than that.", "HSE06": 1.74, "HISS": 2.11, "TASK": 1.09, "r²SCAN": 1.07}, {"member": "0.9 Å into the monoclinic HfO₂ from interface 2, monoclinic HfO₂(001) over amorphous SiO₂ (at O131, which was bonded to two Hf)", "note": "In HSE06 these atoms have left their sites in the clean stack, by up to 3.0 Å: in charge +5, O203; in charge +2, O143 and O234. The energies and levels of such a charge include that rearrangement. A cell of twice the area moves HSE06's energy of charge +4 by -0.18 eV and +3 by -0.23 eV, so the values aren't converged to better than that. In a cell of twice the area, charge +5 relaxed to other bonds, which is part of its change there.", "HSE06": 0.65, "HISS": 0.94, "TASK": 0.21, "r²SCAN": -0.25}, {"member": "2.5 Å into the monoclinic HfO₂ from interface 2, monoclinic HfO₂(001) over amorphous SiO₂ (at O120, which was bonded to four Hf)", "note": "In HSE06 these two charges are never the lowest together. In HSE06 these atoms have left their sites in the clean stack, by up to 2.7 Å: in charge +5, N268, Hf4 and O209; in charge +4, Hf4; in charge +3, Hf4 and O209. The energies and levels of such a charge include that rearrangement. In charge +3 the atoms ended in different forms in HSE06 and r²SCAN, so part of their difference is one of structure. ", "HSE06": 1.13, "HISS": 1.58, "TASK": -0.08, "r²SCAN": 0.15}, {"member": "5.9 Å into the monoclinic HfO₂ from interface 2, monoclinic HfO₂(001) over amorphous SiO₂ (at O51, which was bonded to three Hf)", "note": "In HSE06's charge +5 and +4 every held start rebonded, so that the defect left the site at which it was made, or spread into the glass. A level to a charge that stayed includes that rearrangement, which needn't be undone when the carrier returns. In HSE06 these atoms have left their sites in the clean stack, by up to 2.4 Å: in charge +3 and +1, O124. The energies and levels of such a charge include that rearrangement. A cell of twice the area moves HSE06's energy of charge +5 by +0.51 eV and +4 by +0.31 eV, so the values aren't converged to better than that. In HSE06 the far atoms' potential fits the model of charge +5 poorly, so its correction is less sure.", "HSE06": 0.71, "HISS": 0.99, "TASK": 0.37, "r²SCAN": 0.04}], "agreement": {"margin": 0.05, "HISS against HSE06": {"on_each_member's_sign": {"agree": 4, "disagree": 0}, "on_each_pair's_order": {"agree": 5, "disagree": 0, "too_close_to_tell": 1}, "mean_difference": 0.348, "mean_absolute_difference_as_percent_of_the_mean_size": 32.9, "mean_absolute_difference_in_changes_between_members_as_percent_of_their_mean_size": 16.0}, "TASK against HSE06": {"on_each_member's_sign": {"agree": 3, "disagree": 1}, "on_each_pair's_order": {"agree": 4, "disagree": 2}, "mean_difference": -0.66, "mean_absolute_difference_as_percent_of_the_mean_size": 62.4, "mean_absolute_difference_in_changes_between_members_as_percent_of_their_mean_size": 76.4}, "r²SCAN against HSE06": {"on_each_member's_sign": {"agree": 2, "disagree": 1, "too_close_to_tell": 1}, "on_each_pair's_order": {"agree": 6, "disagree": 0}, "mean_difference": -0.805, "mean_absolute_difference_as_percent_of_the_mean_size": 76.1, "mean_absolute_difference_in_changes_between_members_as_percent_of_their_mean_size": 31.4}}}, {"quantity": "the level +4/+3, in eV over the valence edge of monoclinic HfO₂", "methods_and_checks": ["Plane-wave PAW DFT, with waves that fade out about a cutoff of 510 eV and end at 561, the one k-point (¼, ¼, ¼) and 0.01 eV of Gaussian smearing. The meta-GGA r²SCAN and the screened hybrid HSE06 each relaxed all the atoms, at a fixed lattice. Each cell is a periodic stack of 200 to 350 atoms or so, and a charge's images are corrected for in a model of layered dielectrics. Each charge has the lowest form that a search found near that site with the charge kept at the defect. Where a level lies outside the stack's gap, one of its charges is only metastable, and may lie several eV over a form that gives its carrier to the bands. A layer's band edges are calculated apart, in the same functional on a k-mesh, and lined up by the potential at its inner atoms. They are the bulk material's, and lack a thin layer's confinement, though a monolayer's are those of the lone sheet. A crystal's have r²SCAN's shift from spin–orbit coupling, which nothing else has, and a glass's lie in the tails of its bands. Against 10 measured levels of dangling bonds at Si and SiC under SiO₂, HSE06 was 0.58 eV off on average (28% of the gap). That failed our check, as it did no better between like cases than predicting no change. On Si its +1/0 levels were on average 0.31 eV too low (28%), and its 0/−1 levels 0.13 eV too high (12%). On SiC those of a C adatom over a second-layer C, which may not be the measured centre, were 2.01 eV too high (62%). Against 46 measured levels of main-group defects in bulk crystals, placed in the middle of such stacks' channels, HSE06 gave a value for 43, and was 0.13 eV off on average (7% of the gap). That missed our marks, but beat predicting no change between like cases. Against 24 measured levels of transition metals placed likewise, HSE06 was 0.18 eV off on average (13% of the gap). That passed our check. Against 9 measured levels in insulators, which are less surely assigned, HSE06 gave a value for 7, and was 0.54 eV off on average (8% of the insulator's calculated gap), mostly too low. That missed our marks, but beat predicting no change between like cases. Against 36 measured valence offsets at insulators, HSE06 was 0.73 eV off on average (36% of their size), mostly too low. That missed our marks, but beat predicting no change between like cases. HSE06's isotropic hyperfine couplings were a median of 22% from 9 measured ones. That missed our marks, but beat predicting no change between like cases."], "members": [{"member": "0.6 Å into the amorphous SiO₂ from interface 2, monoclinic HfO₂(001) over amorphous SiO₂ (at O139, which was bonded to one Hf and one Si)", "note": "In HSE06 these two charges are never the lowest together. In HSE06 these atoms have left their sites in the clean stack, by up to 8.2 Å: in charge +5 and +4, N268 and O217; in charge +3, O217. The energies and levels of such a charge include that rearrangement. In charge +4 and 0 the atoms ended in different forms in HSE06 and r²SCAN, so part of their difference is one of structure. In HSE06's charge +5 and +4 the stack has rebonded well beyond the defect, and an atom over 5 Å away has moved by over 1 Å. Its energy and levels include that rearrangement. A cell of twice the area moves HSE06's energy of charge +5 by +0.91 eV and +4 by +0.38 eV, so the values aren't converged to better than that.", "HSE06": 2.77, "HISS": 3.29, "TASK": 3.45, "r²SCAN": 1.99}, {"member": "0.5 Å into the monoclinic HfO₂ from interface 2, monoclinic HfO₂(001) over amorphous SiO₂ (at O212, which was bonded to two Hf and one Si)", "note": "In HSE06's charge +3, +2 and +1 the stack's own anions have bonded to each other (O216–O239), which takes two holes. A level that makes such a bond may be the stack's own, and the search reaches it beside only some defects. ", "HSE06": -0.14, "HISS": 0.26, "TASK": -0.62}, {"member": "0.9 Å into the monoclinic HfO₂ from interface 2, monoclinic HfO₂(001) over amorphous SiO₂ (at O131, which was bonded to two Hf)", "note": "In HSE06 these atoms have left their sites in the clean stack, by up to 3.0 Å: in charge +5, O203; in charge +2, O143 and O234. The energies and levels of such a charge include that rearrangement. A cell of twice the area moves HSE06's energy of charge +4 by -0.18 eV and +3 by -0.23 eV, so the values aren't converged to better than that. In a cell of twice the area, charge +5 relaxed to other bonds, which is part of its change there.", "HSE06": 0.87, "HISS": 1.24, "TASK": 0.22, "r²SCAN": 0.13}, {"member": "2.5 Å into the monoclinic HfO₂ from interface 2, monoclinic HfO₂(001) over amorphous SiO₂ (at O120, which was bonded to four Hf)", "note": "In HSE06 these two charges are never the lowest together. In HSE06 these atoms have left their sites in the clean stack, by up to 2.7 Å: in charge +5, N268, Hf4 and O209; in charge +4, Hf4; in charge +3, Hf4 and O209. The energies and levels of such a charge include that rearrangement. In charge +3 the atoms ended in different forms in HSE06 and r²SCAN, so part of their difference is one of structure. ", "HSE06": 0.93, "HISS": 1.29, "TASK": 0.58, "r²SCAN": 0.18}, {"member": "5.9 Å into the monoclinic HfO₂ from interface 2, monoclinic HfO₂(001) over amorphous SiO₂ (at O51, which was bonded to three Hf)", "note": "In HSE06's charge +5 and +4 every held start rebonded, so that the defect left the site at which it was made, or spread into the glass. A level to a charge that stayed includes that rearrangement, which needn't be undone when the carrier returns. In HSE06 these atoms have left their sites in the clean stack, by up to 2.4 Å: in charge +3 and +1, O124. The energies and levels of such a charge include that rearrangement. A cell of twice the area moves HSE06's energy of charge +5 by +0.51 eV and +4 by +0.31 eV, so the values aren't converged to better than that. In HSE06 the far atoms' potential fits the model of charge +5 poorly, so its correction is less sure.", "HSE06": 1.78, "HISS": 2.32, "TASK": 1.28, "r²SCAN": 0.99}], "agreement": {"margin": 0.05, "HISS against HSE06": {"on_each_member's_sign": {"agree": 4, "disagree": 1}, "on_each_pair's_order": {"agree": 9, "disagree": 0, "too_close_to_tell": 1}, "mean_difference": 0.438, "mean_absolute_difference_as_percent_of_the_mean_size": 33.7, "mean_absolute_difference_in_changes_between_members_as_percent_of_their_mean_size": 7.6}, "TASK against HSE06": {"on_each_member's_sign": {"agree": 5, "disagree": 0}, "on_each_pair's_order": {"agree": 10, "disagree": 0}, "mean_difference": -0.26, "mean_absolute_difference_as_percent_of_the_mean_size": 41.0, "mean_absolute_difference_in_changes_between_members_as_percent_of_their_mean_size": 41.8}, "r²SCAN against HSE06": {"on_each_member's_sign": {"agree": 4, "disagree": 0}, "on_each_pair's_order": {"agree": 5, "disagree": 0, "too_close_to_tell": 1}, "mean_difference": -0.765, "mean_absolute_difference_as_percent_of_the_mean_size": 48.2, "mean_absolute_difference_in_changes_between_members_as_percent_of_their_mean_size": 2.7}}}, {"quantity": "the level +3/+2, in eV over the valence edge of monoclinic HfO₂", "methods_and_checks": ["Plane-wave PAW DFT, with waves that fade out about a cutoff of 510 eV and end at 561, the one k-point (¼, ¼, ¼) and 0.01 eV of Gaussian smearing. The meta-GGA r²SCAN and the screened hybrid HSE06 each relaxed all the atoms, at a fixed lattice. Each cell is a periodic stack of 200 to 350 atoms or so, and a charge's images are corrected for in a model of layered dielectrics. Each charge has the lowest form that a search found near that site with the charge kept at the defect. Where a level lies outside the stack's gap, one of its charges is only metastable, and may lie several eV over a form that gives its carrier to the bands. A layer's band edges are calculated apart, in the same functional on a k-mesh, and lined up by the potential at its inner atoms. They are the bulk material's, and lack a thin layer's confinement, though a monolayer's are those of the lone sheet. A crystal's have r²SCAN's shift from spin–orbit coupling, which nothing else has, and a glass's lie in the tails of its bands. Against 10 measured levels of dangling bonds at Si and SiC under SiO₂, HSE06 was 0.58 eV off on average (28% of the gap). That failed our check, as it did no better between like cases than predicting no change. On Si its +1/0 levels were on average 0.31 eV too low (28%), and its 0/−1 levels 0.13 eV too high (12%). On SiC those of a C adatom over a second-layer C, which may not be the measured centre, were 2.01 eV too high (62%). Against 46 measured levels of main-group defects in bulk crystals, placed in the middle of such stacks' channels, HSE06 gave a value for 43, and was 0.13 eV off on average (7% of the gap). That missed our marks, but beat predicting no change between like cases. Against 24 measured levels of transition metals placed likewise, HSE06 was 0.18 eV off on average (13% of the gap). That passed our check. Against 9 measured levels in insulators, which are less surely assigned, HSE06 gave a value for 7, and was 0.54 eV off on average (8% of the insulator's calculated gap), mostly too low. That missed our marks, but beat predicting no change between like cases. Against 36 measured valence offsets at insulators, HSE06 was 0.73 eV off on average (36% of their size), mostly too low. That missed our marks, but beat predicting no change between like cases. HSE06's isotropic hyperfine couplings were a median of 22% from 9 measured ones. That missed our marks, but beat predicting no change between like cases."], "members": [{"member": "0.6 Å into the amorphous SiO₂ from interface 2, monoclinic HfO₂(001) over amorphous SiO₂ (at O139, which was bonded to one Hf and one Si)", "note": "In HSE06 these two charges are never the lowest together. In HSE06 these atoms have left their sites in the clean stack, by up to 8.2 Å: in charge +5 and +4, N268 and O217; in charge +3, O217. The energies and levels of such a charge include that rearrangement. In charge +4 and 0 the atoms ended in different forms in HSE06 and r²SCAN, so part of their difference is one of structure. In HSE06's charge +5 and +4 the stack has rebonded well beyond the defect, and an atom over 5 Å away has moved by over 1 Å. Its energy and levels include that rearrangement. A cell of twice the area moves HSE06's energy of charge +5 by +0.91 eV and +4 by +0.38 eV, so the values aren't converged to better than that.", "HSE06": 1.2, "HISS": 1.57, "TASK": 0.78, "r²SCAN": 0.37}, {"member": "0.5 Å into the monoclinic HfO₂ from interface 2, monoclinic HfO₂(001) over amorphous SiO₂ (at O212, which was bonded to two Hf and one Si)", "note": "In HSE06's charge +3, +2 and +1 the stack's own anions have bonded to each other (O216–O239), which takes two holes. A level that makes such a bond may be the stack's own, and the search reaches it beside only some defects. ", "HSE06": 0.41, "HISS": 0.76, "TASK": -0.48}, {"member": "0.9 Å into the monoclinic HfO₂ from interface 2, monoclinic HfO₂(001) over amorphous SiO₂ (at O131, which was bonded to two Hf)", "note": "In HSE06 these atoms have left their sites in the clean stack, by up to 3.0 Å: in charge +5, O203; in charge +2, O143 and O234. The energies and levels of such a charge include that rearrangement. A cell of twice the area moves HSE06's energy of charge +4 by -0.18 eV and +3 by -0.23 eV, so the values aren't converged to better than that. In a cell of twice the area, charge +5 relaxed to other bonds, which is part of its change there.", "HSE06": 1.7, "HISS": 2.29, "TASK": 1.09, "r²SCAN": 0.89}, {"member": "2.5 Å into the monoclinic HfO₂ from interface 2, monoclinic HfO₂(001) over amorphous SiO₂ (at O120, which was bonded to four Hf)", "note": "In HSE06 these atoms have left their sites in the clean stack, by up to 2.7 Å: in charge +5, N268, Hf4 and O209; in charge +4, Hf4; in charge +3, Hf4 and O209. The energies and levels of such a charge include that rearrangement. In charge +3 the atoms ended in different forms in HSE06 and r²SCAN, so part of their difference is one of structure. ", "HSE06": 1.66, "HISS": 2.2, "TASK": 1.1, "r²SCAN": 0.9}, {"member": "5.9 Å into the monoclinic HfO₂ from interface 2, monoclinic HfO₂(001) over amorphous SiO₂ (at O51, which was bonded to three Hf)", "note": "In HSE06 these two charges are never the lowest together. In HSE06's charge +5 and +4 every held start rebonded, so that the defect left the site at which it was made, or spread into the glass. A level to a charge that stayed includes that rearrangement, which needn't be undone when the carrier returns. In HSE06 these atoms have left their sites in the clean stack, by up to 2.4 Å: in charge +3 and +1, O124. The energies and levels of such a charge include that rearrangement. A cell of twice the area moves HSE06's energy of charge +5 by +0.51 eV and +4 by +0.31 eV, so the values aren't converged to better than that. In HSE06 the far atoms' potential fits the model of charge +5 poorly, so its correction is less sure.", "HSE06": 2.16, "HISS": 2.59, "TASK": 1.37, "r²SCAN": 1.3}], "agreement": {"margin": 0.05, "HISS against HSE06": {"on_each_member's_sign": {"agree": 5, "disagree": 0}, "on_each_pair's_order": {"agree": 9, "disagree": 0, "too_close_to_tell": 1}, "mean_difference": 0.456, "mean_absolute_difference_as_percent_of_the_mean_size": 32.0, "mean_absolute_difference_in_changes_between_members_as_percent_of_their_mean_size": 16.3}, "TASK against HSE06": {"on_each_member's_sign": {"agree": 4, "disagree": 1}, "on_each_pair's_order": {"agree": 9, "disagree": 0, "too_close_to_tell": 1}, "mean_difference": -0.654, "mean_absolute_difference_as_percent_of_the_mean_size": 45.9, "mean_absolute_difference_in_changes_between_members_as_percent_of_their_mean_size": 29.3}, "r²SCAN against HSE06": {"on_each_member's_sign": {"agree": 4, "disagree": 0}, "on_each_pair's_order": {"agree": 5, "disagree": 0, "too_close_to_tell": 1}, "mean_difference": -0.815, "mean_absolute_difference_as_percent_of_the_mean_size": 48.5, "mean_absolute_difference_in_changes_between_members_as_percent_of_their_mean_size": 11.0}}}, {"quantity": "the level +2/+1, in eV over the valence edge of monoclinic HfO₂", "methods_and_checks": ["Plane-wave PAW DFT, with waves that fade out about a cutoff of 510 eV and end at 561, the one k-point (¼, ¼, ¼) and 0.01 eV of Gaussian smearing. The meta-GGA r²SCAN and the screened hybrid HSE06 each relaxed all the atoms, at a fixed lattice. Each cell is a periodic stack of 200 to 350 atoms or so, and a charge's images are corrected for in a model of layered dielectrics. Each charge has the lowest form that a search found near that site with the charge kept at the defect. Where a level lies outside the stack's gap, one of its charges is only metastable, and may lie several eV over a form that gives its carrier to the bands. A layer's band edges are calculated apart, in the same functional on a k-mesh, and lined up by the potential at its inner atoms. They are the bulk material's, and lack a thin layer's confinement, though a monolayer's are those of the lone sheet. A crystal's have r²SCAN's shift from spin–orbit coupling, which nothing else has, and a glass's lie in the tails of its bands. Against 10 measured levels of dangling bonds at Si and SiC under SiO₂, HSE06 was 0.58 eV off on average (28% of the gap). That failed our check, as it did no better between like cases than predicting no change. On Si its +1/0 levels were on average 0.31 eV too low (28%), and its 0/−1 levels 0.13 eV too high (12%). On SiC those of a C adatom over a second-layer C, which may not be the measured centre, were 2.01 eV too high (62%). Against 46 measured levels of main-group defects in bulk crystals, placed in the middle of such stacks' channels, HSE06 gave a value for 43, and was 0.13 eV off on average (7% of the gap). That missed our marks, but beat predicting no change between like cases. Against 24 measured levels of transition metals placed likewise, HSE06 was 0.18 eV off on average (13% of the gap). That passed our check. Against 9 measured levels in insulators, which are less surely assigned, HSE06 gave a value for 7, and was 0.54 eV off on average (8% of the insulator's calculated gap), mostly too low. That missed our marks, but beat predicting no change between like cases. Against 36 measured valence offsets at insulators, HSE06 was 0.73 eV off on average (36% of their size), mostly too low. That missed our marks, but beat predicting no change between like cases. HSE06's isotropic hyperfine couplings were a median of 22% from 9 measured ones. That missed our marks, but beat predicting no change between like cases."], "members": [{"member": "0.6 Å into the amorphous SiO₂ from interface 2, monoclinic HfO₂(001) over amorphous SiO₂ (at O139, which was bonded to one Hf and one Si)", "note": "In HSE06 these two charges are never the lowest together. In HSE06 these atoms have left their sites in the clean stack, by up to 8.2 Å: in charge +5 and +4, N268 and O217; in charge +3, O217. The energies and levels of such a charge include that rearrangement. In charge +4 and 0 the atoms ended in different forms in HSE06 and r²SCAN, so part of their difference is one of structure. In HSE06's charge +5 and +4 the stack has rebonded well beyond the defect, and an atom over 5 Å away has moved by over 1 Å. Its energy and levels include that rearrangement. A cell of twice the area moves HSE06's energy of charge +5 by +0.91 eV and +4 by +0.38 eV, so the values aren't converged to better than that.", "HSE06": 1.49, "HISS": 2.03, "TASK": 0.87, "r²SCAN": 0.76}, {"member": "0.5 Å into the monoclinic HfO₂ from interface 2, monoclinic HfO₂(001) over amorphous SiO₂ (at O212, which was bonded to two Hf and one Si)", "note": "In HSE06's charge +3, +2 and +1 the stack's own anions have bonded to each other (O216–O239), which takes two holes. A level that makes such a bond may be the stack's own, and the search reaches it beside only some defects. ", "HSE06": 0.95, "HISS": 1.52, "TASK": 0.37, "r²SCAN": 0.3}, {"member": "0.9 Å into the monoclinic HfO₂ from interface 2, monoclinic HfO₂(001) over amorphous SiO₂ (at O131, which was bonded to two Hf)", "note": "In HSE06 these atoms have left their sites in the clean stack, by up to 3.0 Å: in charge +5, O203; in charge +2, O143 and O234. The energies and levels of such a charge include that rearrangement. A cell of twice the area moves HSE06's energy of charge +4 by -0.18 eV and +3 by -0.23 eV, so the values aren't converged to better than that. In a cell of twice the area, charge +5 relaxed to other bonds, which is part of its change there.", "HSE06": 2.46, "HISS": 3.14, "TASK": 1.75, "r²SCAN": 1.66}, {"member": "2.5 Å into the monoclinic HfO₂ from interface 2, monoclinic HfO₂(001) over amorphous SiO₂ (at O120, which was bonded to four Hf)", "note": "In HSE06 these atoms have left their sites in the clean stack, by up to 2.7 Å: in charge +5, N268, Hf4 and O209; in charge +4, Hf4; in charge +3, Hf4 and O209. The energies and levels of such a charge include that rearrangement. In charge +3 the atoms ended in different forms in HSE06 and r²SCAN, so part of their difference is one of structure. ", "HSE06": 1.89, "HISS": 2.44, "TASK": 1.51, "r²SCAN": 1.14}, {"member": "5.9 Å into the monoclinic HfO₂ from interface 2, monoclinic HfO₂(001) over amorphous SiO₂ (at O51, which was bonded to three Hf)", "note": "In HSE06 these two charges are never the lowest together. In HSE06's charge +5 and +4 every held start rebonded, so that the defect left the site at which it was made, or spread into the glass. A level to a charge that stayed includes that rearrangement, which needn't be undone when the carrier returns. In HSE06 these atoms have left their sites in the clean stack, by up to 2.4 Å: in charge +3 and +1, O124. The energies and levels of such a charge include that rearrangement. A cell of twice the area moves HSE06's energy of charge +5 by +0.51 eV and +4 by +0.31 eV, so the values aren't converged to better than that. In HSE06 the far atoms' potential fits the model of charge +5 poorly, so its correction is less sure.", "HSE06": 2.08, "HISS": 2.68, "TASK": 1.59, "r²SCAN": 1.34}], "agreement": {"margin": 0.05, "HISS against HSE06": {"on_each_member's_sign": {"agree": 5, "disagree": 0}, "on_each_pair's_order": {"agree": 10, "disagree": 0}, "mean_difference": 0.588, "mean_absolute_difference_as_percent_of_the_mean_size": 33.1, "mean_absolute_difference_in_changes_between_members_as_percent_of_their_mean_size": 9.1}, "TASK against HSE06": {"on_each_member's_sign": {"agree": 5, "disagree": 0}, "on_each_pair's_order": {"agree": 10, "disagree": 0}, "mean_difference": -0.556, "mean_absolute_difference_as_percent_of_the_mean_size": 31.3, "mean_absolute_difference_in_changes_between_members_as_percent_of_their_mean_size": 21.9}, "r²SCAN against HSE06": {"on_each_member's_sign": {"agree": 5, "disagree": 0}, "on_each_pair's_order": {"agree": 10, "disagree": 0}, "mean_difference": -0.734, "mean_absolute_difference_as_percent_of_the_mean_size": 41.4, "mean_absolute_difference_in_changes_between_members_as_percent_of_their_mean_size": 8.9}}}, {"quantity": "the level +1/−1, in eV over the valence edge of monoclinic HfO₂", "methods_and_checks": ["Plane-wave PAW DFT, with waves that fade out about a cutoff of 510 eV and end at 561, the one k-point (¼, ¼, ¼) and 0.01 eV of Gaussian smearing. The meta-GGA r²SCAN and the screened hybrid HSE06 each relaxed all the atoms, at a fixed lattice. Each cell is a periodic stack of 200 to 350 atoms or so, and a charge's images are corrected for in a model of layered dielectrics. Each charge has the lowest form that a search found near that site with the charge kept at the defect. Where a level lies outside the stack's gap, one of its charges is only metastable, and may lie several eV over a form that gives its carrier to the bands. A layer's band edges are calculated apart, in the same functional on a k-mesh, and lined up by the potential at its inner atoms. They are the bulk material's, and lack a thin layer's confinement, though a monolayer's are those of the lone sheet. A crystal's have r²SCAN's shift from spin–orbit coupling, which nothing else has, and a glass's lie in the tails of its bands. Against 10 measured levels of dangling bonds at Si and SiC under SiO₂, HSE06 was 0.58 eV off on average (28% of the gap). That failed our check, as it did no better between like cases than predicting no change. On Si its +1/0 levels were on average 0.31 eV too low (28%), and its 0/−1 levels 0.13 eV too high (12%). On SiC those of a C adatom over a second-layer C, which may not be the measured centre, were 2.01 eV too high (62%). Against 46 measured levels of main-group defects in bulk crystals, placed in the middle of such stacks' channels, HSE06 gave a value for 43, and was 0.13 eV off on average (7% of the gap). That missed our marks, but beat predicting no change between like cases. Against 24 measured levels of transition metals placed likewise, HSE06 was 0.18 eV off on average (13% of the gap). That passed our check. Against 9 measured levels in insulators, which are less surely assigned, HSE06 gave a value for 7, and was 0.54 eV off on average (8% of the insulator's calculated gap), mostly too low. That missed our marks, but beat predicting no change between like cases. Against 36 measured valence offsets at insulators, HSE06 was 0.73 eV off on average (36% of their size), mostly too low. That missed our marks, but beat predicting no change between like cases. HSE06's isotropic hyperfine couplings were a median of 22% from 9 measured ones. That missed our marks, but beat predicting no change between like cases."], "members": [{"member": "0.6 Å into the amorphous SiO₂ from interface 2, monoclinic HfO₂(001) over amorphous SiO₂ (at O139, which was bonded to one Hf and one Si)", "note": "In HSE06 these atoms have left their sites in the clean stack, by up to 8.2 Å: in charge +5 and +4, N268 and O217; in charge +3, O217. The energies and levels of such a charge include that rearrangement. In charge +4 and 0 the atoms ended in different forms in HSE06 and r²SCAN, so part of their difference is one of structure. In HSE06's charge +5 and +4 the stack has rebonded well beyond the defect, and an atom over 5 Å away has moved by over 1 Å. Its energy and levels include that rearrangement. A cell of twice the area moves HSE06's energy of charge +5 by +0.91 eV and +4 by +0.38 eV, so the values aren't converged to better than that.", "HSE06": 2.47, "HISS": 3.1, "TASK": 1.54, "r²SCAN": 1.64}, {"member": "0.9 Å into the monoclinic HfO₂ from interface 2, monoclinic HfO₂(001) over amorphous SiO₂ (at O131, which was bonded to two Hf)", "note": "In HSE06 these atoms have left their sites in the clean stack, by up to 3.0 Å: in charge +5, O203; in charge +2, O143 and O234. The energies and levels of such a charge include that rearrangement. A cell of twice the area moves HSE06's energy of charge +4 by -0.18 eV and +3 by -0.23 eV, so the values aren't converged to better than that. In a cell of twice the area, charge +5 relaxed to other bonds, which is part of its change there.", "HSE06": 2.57, "HISS": 3.16, "TASK": 1.84, "r²SCAN": 1.75}, {"member": "2.5 Å into the monoclinic HfO₂ from interface 2, monoclinic HfO₂(001) over amorphous SiO₂ (at O120, which was bonded to four Hf)", "note": "In HSE06 these atoms have left their sites in the clean stack, by up to 2.7 Å: in charge +5, N268, Hf4 and O209; in charge +4, Hf4; in charge +3, Hf4 and O209. The energies and levels of such a charge include that rearrangement. In charge +3 the atoms ended in different forms in HSE06 and r²SCAN, so part of their difference is one of structure. ", "HSE06": 2.16, "HISS": 2.71, "TASK": 1.5, "r²SCAN": 1.36}], "agreement": {"margin": 0.05, "HISS against HSE06": {"on_each_member's_sign": {"agree": 3, "disagree": 0}, "on_each_pair's_order": {"agree": 3, "disagree": 0}, "mean_difference": 0.59, "mean_absolute_difference_as_percent_of_the_mean_size": 24.6, "mean_absolute_difference_in_changes_between_members_as_percent_of_their_mean_size": 19.5}, "TASK against HSE06": {"on_each_member's_sign": {"agree": 3, "disagree": 0}, "on_each_pair's_order": {"agree": 2, "disagree": 0, "too_close_to_tell": 1}, "mean_difference": -0.773, "mean_absolute_difference_as_percent_of_the_mean_size": 32.2, "mean_absolute_difference_in_changes_between_members_as_percent_of_their_mean_size": 65.9}, "r²SCAN against HSE06": {"on_each_member's_sign": {"agree": 3, "disagree": 0}, "on_each_pair's_order": {"agree": 3, "disagree": 0}, "mean_difference": -0.817, "mean_absolute_difference_as_percent_of_the_mean_size": 34.0, "mean_absolute_difference_in_changes_between_members_as_percent_of_their_mean_size": 7.3}}}, {"quantity": "the formation energy of charge +5, in eV, with atoms exchanged with their elements and the Fermi level at the valence edge of monoclinic HfO₂", "methods_and_checks": ["Plane-wave PAW DFT, with waves that fade out about a cutoff of 510 eV and end at 561, the one k-point (¼, ¼, ¼) and 0.01 eV of Gaussian smearing. The meta-GGA r²SCAN and the screened hybrid HSE06 each relaxed all the atoms, at a fixed lattice. Each cell is a periodic stack of 200 to 350 atoms or so, and a charge's images are corrected for in a model of layered dielectrics. Each charge has the lowest form that a search found near that site with the charge kept at the defect. Where a level lies outside the stack's gap, one of its charges is only metastable, and may lie several eV over a form that gives its carrier to the bands. A layer's band edges are calculated apart, in the same functional on a k-mesh, and lined up by the potential at its inner atoms. They are the bulk material's, and lack a thin layer's confinement, though a monolayer's are those of the lone sheet. A crystal's have r²SCAN's shift from spin–orbit coupling, which nothing else has, and a glass's lie in the tails of its bands. Against 10 measured levels of dangling bonds at Si and SiC under SiO₂, HSE06 was 0.58 eV off on average (28% of the gap). That failed our check, as it did no better between like cases than predicting no change. On Si its +1/0 levels were on average 0.31 eV too low (28%), and its 0/−1 levels 0.13 eV too high (12%). On SiC those of a C adatom over a second-layer C, which may not be the measured centre, were 2.01 eV too high (62%). Against 46 measured levels of main-group defects in bulk crystals, placed in the middle of such stacks' channels, HSE06 gave a value for 43, and was 0.13 eV off on average (7% of the gap). That missed our marks, but beat predicting no change between like cases. Against 24 measured levels of transition metals placed likewise, HSE06 was 0.18 eV off on average (13% of the gap). That passed our check. Against 9 measured levels in insulators, which are less surely assigned, HSE06 gave a value for 7, and was 0.54 eV off on average (8% of the insulator's calculated gap), mostly too low. That missed our marks, but beat predicting no change between like cases. Against 36 measured valence offsets at insulators, HSE06 was 0.73 eV off on average (36% of their size), mostly too low. That missed our marks, but beat predicting no change between like cases. HSE06's isotropic hyperfine couplings were a median of 22% from 9 measured ones. That missed our marks, but beat predicting no change between like cases."], "members": [{"member": "0.6 Å into the amorphous SiO₂ from interface 2, monoclinic HfO₂(001) over amorphous SiO₂ (at O139, which was bonded to one Hf and one Si)", "note": "In HSE06 these atoms have left their sites in the clean stack, by up to 8.2 Å: in charge +5 and +4, N268 and O217; in charge +3, O217. The energies and levels of such a charge include that rearrangement. In charge +4 and 0 the atoms ended in different forms in HSE06 and r²SCAN, so part of their difference is one of structure. In HSE06's charge +5 and +4 the stack has rebonded well beyond the defect, and an atom over 5 Å away has moved by over 1 Å. Its energy and levels include that rearrangement. A cell of twice the area moves HSE06's energy of charge +5 by +0.91 eV and +4 by +0.38 eV, so the values aren't converged to better than that.", "HSE06": -4.44, "HISS": -6.61, "r²SCAN": -0.54}, {"member": "0.9 Å into the monoclinic HfO₂ from interface 2, monoclinic HfO₂(001) over amorphous SiO₂ (at O131, which was bonded to two Hf)", "note": "In HSE06 these atoms have left their sites in the clean stack, by up to 3.0 Å: in charge +5, O203; in charge +2, O143 and O234. The energies and levels of such a charge include that rearrangement. A cell of twice the area moves HSE06's energy of charge +4 by -0.18 eV and +3 by -0.23 eV, so the values aren't converged to better than that. In a cell of twice the area, charge +5 relaxed to other bonds, which is part of its change there.", "HSE06": -2.66, "HISS": -4.93, "r²SCAN": 1.38}, {"member": "2.5 Å into the monoclinic HfO₂ from interface 2, monoclinic HfO₂(001) over amorphous SiO₂ (at O120, which was bonded to four Hf)", "note": "In HSE06 these atoms have left their sites in the clean stack, by up to 2.7 Å: in charge +5, N268, Hf4 and O209; in charge +4, Hf4; in charge +3, Hf4 and O209. The energies and levels of such a charge include that rearrangement. In charge +3 the atoms ended in different forms in HSE06 and r²SCAN, so part of their difference is one of structure. ", "HSE06": -2.51, "HISS": -4.68, "r²SCAN": 1.56}, {"member": "5.9 Å into the monoclinic HfO₂ from interface 2, monoclinic HfO₂(001) over amorphous SiO₂ (at O51, which was bonded to three Hf)", "note": "In HSE06's charge +5 and +4 every held start rebonded, so that the defect left the site at which it was made, or spread into the glass. A level to a charge that stayed includes that rearrangement, which needn't be undone when the carrier returns. In HSE06 these atoms have left their sites in the clean stack, by up to 2.4 Å: in charge +3 and +1, O124. The energies and levels of such a charge include that rearrangement. A cell of twice the area moves HSE06's energy of charge +5 by +0.51 eV and +4 by +0.31 eV, so the values aren't converged to better than that. In HSE06 the far atoms' potential fits the model of charge +5 poorly, so its correction is less sure.", "HSE06": -3.21, "HISS": -5.38, "r²SCAN": 0.64}], "agreement": {"margin": 0.05, "all methods": {"on_each_member's_sign": {"agree": 1, "disagree": 3}, "on_each_pair's_order": {"agree": 6, "disagree": 0}}, "HISS against HSE06": {"on_each_member's_sign": {"agree": 4, "disagree": 0}, "on_each_pair's_order": {"agree": 6, "disagree": 0}, "mean_difference": -2.19, "mean_absolute_difference_as_percent_of_the_mean_size": 68.5, "mean_absolute_difference_in_changes_between_members_as_percent_of_their_mean_size": 4.7}, "r²SCAN against HSE06": {"on_each_member's_sign": {"agree": 1, "disagree": 3}, "on_each_pair's_order": {"agree": 6, "disagree": 0}, "mean_difference": 3.97, "mean_absolute_difference_as_percent_of_the_mean_size": 123.7, "mean_absolute_difference_in_changes_between_members_as_percent_of_their_mean_size": 12.6}}}, {"quantity": "the formation energy of charge +4, in eV, with atoms exchanged with their elements and the Fermi level at the valence edge of monoclinic HfO₂", "methods_and_checks": ["Plane-wave PAW DFT, with waves that fade out about a cutoff of 510 eV and end at 561, the one k-point (¼, ¼, ¼) and 0.01 eV of Gaussian smearing. The meta-GGA r²SCAN and the screened hybrid HSE06 each relaxed all the atoms, at a fixed lattice. Each cell is a periodic stack of 200 to 350 atoms or so, and a charge's images are corrected for in a model of layered dielectrics. Each charge has the lowest form that a search found near that site with the charge kept at the defect. Where a level lies outside the stack's gap, one of its charges is only metastable, and may lie several eV over a form that gives its carrier to the bands. A layer's band edges are calculated apart, in the same functional on a k-mesh, and lined up by the potential at its inner atoms. They are the bulk material's, and lack a thin layer's confinement, though a monolayer's are those of the lone sheet. A crystal's have r²SCAN's shift from spin–orbit coupling, which nothing else has, and a glass's lie in the tails of its bands. Against 10 measured levels of dangling bonds at Si and SiC under SiO₂, HSE06 was 0.58 eV off on average (28% of the gap). That failed our check, as it did no better between like cases than predicting no change. On Si its +1/0 levels were on average 0.31 eV too low (28%), and its 0/−1 levels 0.13 eV too high (12%). On SiC those of a C adatom over a second-layer C, which may not be the measured centre, were 2.01 eV too high (62%). Against 46 measured levels of main-group defects in bulk crystals, placed in the middle of such stacks' channels, HSE06 gave a value for 43, and was 0.13 eV off on average (7% of the gap). That missed our marks, but beat predicting no change between like cases. Against 24 measured levels of transition metals placed likewise, HSE06 was 0.18 eV off on average (13% of the gap). That passed our check. Against 9 measured levels in insulators, which are less surely assigned, HSE06 gave a value for 7, and was 0.54 eV off on average (8% of the insulator's calculated gap), mostly too low. That missed our marks, but beat predicting no change between like cases. Against 36 measured valence offsets at insulators, HSE06 was 0.73 eV off on average (36% of their size), mostly too low. That missed our marks, but beat predicting no change between like cases. HSE06's isotropic hyperfine couplings were a median of 22% from 9 measured ones. That missed our marks, but beat predicting no change between like cases."], "members": [{"member": "0.6 Å into the amorphous SiO₂ from interface 2, monoclinic HfO₂(001) over amorphous SiO₂ (at O139, which was bonded to one Hf and one Si)", "note": "In HSE06 these atoms have left their sites in the clean stack, by up to 8.2 Å: in charge +5 and +4, N268 and O217; in charge +3, O217. The energies and levels of such a charge include that rearrangement. In charge +4 and 0 the atoms ended in different forms in HSE06 and r²SCAN, so part of their difference is one of structure. In HSE06's charge +5 and +4 the stack has rebonded well beyond the defect, and an atom over 5 Å away has moved by over 1 Å. Its energy and levels include that rearrangement. A cell of twice the area moves HSE06's energy of charge +5 by +0.91 eV and +4 by +0.38 eV, so the values aren't converged to better than that.", "HSE06": -2.69, "HISS": -4.49, "r²SCAN": 0.52}, {"member": "0.5 Å into the monoclinic HfO₂ from interface 2, monoclinic HfO₂(001) over amorphous SiO₂ (at O212, which was bonded to two Hf and one Si)", "note": "In HSE06's charge +3, +2 and +1 the stack's own anions have bonded to each other (O216–O239), which takes two holes. A level that makes such a bond may be the stack's own, and the search reaches it beside only some defects. ", "HSE06": 2.81, "HISS": 1.26}, {"member": "0.9 Å into the monoclinic HfO₂ from interface 2, monoclinic HfO₂(001) over amorphous SiO₂ (at O131, which was bonded to two Hf)", "note": "In HSE06 these atoms have left their sites in the clean stack, by up to 3.0 Å: in charge +5, O203; in charge +2, O143 and O234. The energies and levels of such a charge include that rearrangement. A cell of twice the area moves HSE06's energy of charge +4 by -0.18 eV and +3 by -0.23 eV, so the values aren't converged to better than that. In a cell of twice the area, charge +5 relaxed to other bonds, which is part of its change there.", "HSE06": -2.02, "HISS": -3.99, "r²SCAN": 1.13}, {"member": "2.5 Å into the monoclinic HfO₂ from interface 2, monoclinic HfO₂(001) over amorphous SiO₂ (at O120, which was bonded to four Hf)", "note": "In HSE06 these atoms have left their sites in the clean stack, by up to 2.7 Å: in charge +5, N268, Hf4 and O209; in charge +4, Hf4; in charge +3, Hf4 and O209. The energies and levels of such a charge include that rearrangement. In charge +3 the atoms ended in different forms in HSE06 and r²SCAN, so part of their difference is one of structure. ", "HSE06": -1.39, "HISS": -3.09, "r²SCAN": 1.71}, {"member": "5.9 Å into the monoclinic HfO₂ from interface 2, monoclinic HfO₂(001) over amorphous SiO₂ (at O51, which was bonded to three Hf)", "note": "In HSE06's charge +5 and +4 every held start rebonded, so that the defect left the site at which it was made, or spread into the glass. A level to a charge that stayed includes that rearrangement, which needn't be undone when the carrier returns. In HSE06 these atoms have left their sites in the clean stack, by up to 2.4 Å: in charge +3 and +1, O124. The energies and levels of such a charge include that rearrangement. A cell of twice the area moves HSE06's energy of charge +5 by +0.51 eV and +4 by +0.31 eV, so the values aren't converged to better than that. In HSE06 the far atoms' potential fits the model of charge +5 poorly, so its correction is less sure.", "HSE06": -2.5, "HISS": -4.39, "r²SCAN": 0.68}], "agreement": {"margin": 0.05, "all methods": {"on_each_member's_sign": {"agree": 1, "disagree": 4}, "on_each_pair's_order": {"agree": 10, "disagree": 0}}, "HISS against HSE06": {"on_each_member's_sign": {"agree": 5, "disagree": 0}, "on_each_pair's_order": {"agree": 10, "disagree": 0}, "mean_difference": -1.78, "mean_absolute_difference_as_percent_of_the_mean_size": 78.1, "mean_absolute_difference_in_changes_between_members_as_percent_of_their_mean_size": 8.5}, "r²SCAN against HSE06": {"on_each_member's_sign": {"agree": 0, "disagree": 4}, "on_each_pair's_order": {"agree": 6, "disagree": 0}, "mean_difference": 3.16, "mean_absolute_difference_as_percent_of_the_mean_size": 147.0, "mean_absolute_difference_in_changes_between_members_as_percent_of_their_mean_size": 8.2}}}, {"quantity": "the formation energy of charge +3, in eV, with atoms exchanged with their elements and the Fermi level at the valence edge of monoclinic HfO₂", "methods_and_checks": ["Plane-wave PAW DFT, with waves that fade out about a cutoff of 510 eV and end at 561, the one k-point (¼, ¼, ¼) and 0.01 eV of Gaussian smearing. The meta-GGA r²SCAN and the screened hybrid HSE06 each relaxed all the atoms, at a fixed lattice. Each cell is a periodic stack of 200 to 350 atoms or so, and a charge's images are corrected for in a model of layered dielectrics. Each charge has the lowest form that a search found near that site with the charge kept at the defect. Where a level lies outside the stack's gap, one of its charges is only metastable, and may lie several eV over a form that gives its carrier to the bands. A layer's band edges are calculated apart, in the same functional on a k-mesh, and lined up by the potential at its inner atoms. They are the bulk material's, and lack a thin layer's confinement, though a monolayer's are those of the lone sheet. A crystal's have r²SCAN's shift from spin–orbit coupling, which nothing else has, and a glass's lie in the tails of its bands. Against 10 measured levels of dangling bonds at Si and SiC under SiO₂, HSE06 was 0.58 eV off on average (28% of the gap). That failed our check, as it did no better between like cases than predicting no change. On Si its +1/0 levels were on average 0.31 eV too low (28%), and its 0/−1 levels 0.13 eV too high (12%). On SiC those of a C adatom over a second-layer C, which may not be the measured centre, were 2.01 eV too high (62%). Against 46 measured levels of main-group defects in bulk crystals, placed in the middle of such stacks' channels, HSE06 gave a value for 43, and was 0.13 eV off on average (7% of the gap). That missed our marks, but beat predicting no change between like cases. Against 24 measured levels of transition metals placed likewise, HSE06 was 0.18 eV off on average (13% of the gap). That passed our check. Against 9 measured levels in insulators, which are less surely assigned, HSE06 gave a value for 7, and was 0.54 eV off on average (8% of the insulator's calculated gap), mostly too low. That missed our marks, but beat predicting no change between like cases. Against 36 measured valence offsets at insulators, HSE06 was 0.73 eV off on average (36% of their size), mostly too low. That missed our marks, but beat predicting no change between like cases. HSE06's isotropic hyperfine couplings were a median of 22% from 9 measured ones. That missed our marks, but beat predicting no change between like cases."], "members": [{"member": "0.6 Å into the amorphous SiO₂ from interface 2, monoclinic HfO₂(001) over amorphous SiO₂ (at O139, which was bonded to one Hf and one Si)", "note": "In HSE06 these atoms have left their sites in the clean stack, by up to 8.2 Å: in charge +5 and +4, N268 and O217; in charge +3, O217. The energies and levels of such a charge include that rearrangement. In charge +4 and 0 the atoms ended in different forms in HSE06 and r²SCAN, so part of their difference is one of structure. In HSE06's charge +5 and +4 the stack has rebonded well beyond the defect, and an atom over 5 Å away has moved by over 1 Å. Its energy and levels include that rearrangement. A cell of twice the area moves HSE06's energy of charge +5 by +0.91 eV and +4 by +0.38 eV, so the values aren't converged to better than that.", "HSE06": 0.08, "HISS": -1.21, "r²SCAN": 2.52}, {"member": "0.5 Å into the monoclinic HfO₂ from interface 2, monoclinic HfO₂(001) over amorphous SiO₂ (at O212, which was bonded to two Hf and one Si)", "note": "In HSE06's charge +3, +2 and +1 the stack's own anions have bonded to each other (O216–O239), which takes two holes. A level that makes such a bond may be the stack's own, and the search reaches it beside only some defects. ", "HSE06": 2.67, "HISS": 1.53}, {"member": "0.9 Å into the monoclinic HfO₂ from interface 2, monoclinic HfO₂(001) over amorphous SiO₂ (at O131, which was bonded to two Hf)", "note": "In HSE06 these atoms have left their sites in the clean stack, by up to 3.0 Å: in charge +5, O203; in charge +2, O143 and O234. The energies and levels of such a charge include that rearrangement. A cell of twice the area moves HSE06's energy of charge +4 by -0.18 eV and +3 by -0.23 eV, so the values aren't converged to better than that. In a cell of twice the area, charge +5 relaxed to other bonds, which is part of its change there.", "HSE06": -1.15, "HISS": -2.74, "r²SCAN": 1.26}, {"member": "2.5 Å into the monoclinic HfO₂ from interface 2, monoclinic HfO₂(001) over amorphous SiO₂ (at O120, which was bonded to four Hf)", "note": "In HSE06 these atoms have left their sites in the clean stack, by up to 2.7 Å: in charge +5, N268, Hf4 and O209; in charge +4, Hf4; in charge +3, Hf4 and O209. The energies and levels of such a charge include that rearrangement. In charge +3 the atoms ended in different forms in HSE06 and r²SCAN, so part of their difference is one of structure. ", "HSE06": -0.45, "HISS": -1.81, "r²SCAN": 1.9}, {"member": "5.9 Å into the monoclinic HfO₂ from interface 2, monoclinic HfO₂(001) over amorphous SiO₂ (at O51, which was bonded to three Hf)", "note": "In HSE06's charge +5 and +4 every held start rebonded, so that the defect left the site at which it was made, or spread into the glass. A level to a charge that stayed includes that rearrangement, which needn't be undone when the carrier returns. In HSE06 these atoms have left their sites in the clean stack, by up to 2.4 Å: in charge +3 and +1, O124. The energies and levels of such a charge include that rearrangement. A cell of twice the area moves HSE06's energy of charge +5 by +0.51 eV and +4 by +0.31 eV, so the values aren't converged to better than that. In HSE06 the far atoms' potential fits the model of charge +5 poorly, so its correction is less sure.", "HSE06": -0.72, "HISS": -2.07, "r²SCAN": 1.67}], "agreement": {"margin": 0.05, "all methods": {"on_each_member's_sign": {"agree": 1, "disagree": 4}, "on_each_pair's_order": {"agree": 10, "disagree": 0}}, "HISS against HSE06": {"on_each_member's_sign": {"agree": 4, "disagree": 1}, "on_each_pair's_order": {"agree": 10, "disagree": 0}, "mean_difference": -1.35, "mean_absolute_difference_as_percent_of_the_mean_size": 132.7, "mean_absolute_difference_in_changes_between_members_as_percent_of_their_mean_size": 11.5}, "r²SCAN against HSE06": {"on_each_member's_sign": {"agree": 1, "disagree": 3}, "on_each_pair's_order": {"agree": 6, "disagree": 0}, "mean_difference": 2.4, "mean_absolute_difference_as_percent_of_the_mean_size": 399.6, "mean_absolute_difference_in_changes_between_members_as_percent_of_their_mean_size": 7.3}}}, {"quantity": "the formation energy of charge +2, in eV, with atoms exchanged with their elements and the Fermi level at the valence edge of monoclinic HfO₂", "methods_and_checks": ["Plane-wave PAW DFT, with waves that fade out about a cutoff of 510 eV and end at 561, the one k-point (¼, ¼, ¼) and 0.01 eV of Gaussian smearing. The meta-GGA r²SCAN and the screened hybrid HSE06 each relaxed all the atoms, at a fixed lattice. Each cell is a periodic stack of 200 to 350 atoms or so, and a charge's images are corrected for in a model of layered dielectrics. Each charge has the lowest form that a search found near that site with the charge kept at the defect. Where a level lies outside the stack's gap, one of its charges is only metastable, and may lie several eV over a form that gives its carrier to the bands. A layer's band edges are calculated apart, in the same functional on a k-mesh, and lined up by the potential at its inner atoms. They are the bulk material's, and lack a thin layer's confinement, though a monolayer's are those of the lone sheet. A crystal's have r²SCAN's shift from spin–orbit coupling, which nothing else has, and a glass's lie in the tails of its bands. Against 10 measured levels of dangling bonds at Si and SiC under SiO₂, HSE06 was 0.58 eV off on average (28% of the gap). That failed our check, as it did no better between like cases than predicting no change. On Si its +1/0 levels were on average 0.31 eV too low (28%), and its 0/−1 levels 0.13 eV too high (12%). On SiC those of a C adatom over a second-layer C, which may not be the measured centre, were 2.01 eV too high (62%). Against 46 measured levels of main-group defects in bulk crystals, placed in the middle of such stacks' channels, HSE06 gave a value for 43, and was 0.13 eV off on average (7% of the gap). That missed our marks, but beat predicting no change between like cases. Against 24 measured levels of transition metals placed likewise, HSE06 was 0.18 eV off on average (13% of the gap). That passed our check. Against 9 measured levels in insulators, which are less surely assigned, HSE06 gave a value for 7, and was 0.54 eV off on average (8% of the insulator's calculated gap), mostly too low. That missed our marks, but beat predicting no change between like cases. Against 36 measured valence offsets at insulators, HSE06 was 0.73 eV off on average (36% of their size), mostly too low. That missed our marks, but beat predicting no change between like cases. HSE06's isotropic hyperfine couplings were a median of 22% from 9 measured ones. That missed our marks, but beat predicting no change between like cases."], "members": [{"member": "0.6 Å into the amorphous SiO₂ from interface 2, monoclinic HfO₂(001) over amorphous SiO₂ (at O139, which was bonded to one Hf and one Si)", "note": "In HSE06 these atoms have left their sites in the clean stack, by up to 8.2 Å: in charge +5 and +4, N268 and O217; in charge +3, O217. The energies and levels of such a charge include that rearrangement. In charge +4 and 0 the atoms ended in different forms in HSE06 and r²SCAN, so part of their difference is one of structure. In HSE06's charge +5 and +4 the stack has rebonded well beyond the defect, and an atom over 5 Å away has moved by over 1 Å. Its energy and levels include that rearrangement. A cell of twice the area moves HSE06's energy of charge +5 by +0.91 eV and +4 by +0.38 eV, so the values aren't converged to better than that.", "HSE06": 1.28, "HISS": 0.36, "r²SCAN": 2.89}, {"member": "0.5 Å into the monoclinic HfO₂ from interface 2, monoclinic HfO₂(001) over amorphous SiO₂ (at O212, which was bonded to two Hf and one Si)", "note": "In HSE06's charge +3, +2 and +1 the stack's own anions have bonded to each other (O216–O239), which takes two holes. A level that makes such a bond may be the stack's own, and the search reaches it beside only some defects. ", "HSE06": 3.08, "HISS": 2.28, "r²SCAN": 4.58}, {"member": "0.9 Å into the monoclinic HfO₂ from interface 2, monoclinic HfO₂(001) over amorphous SiO₂ (at O131, which was bonded to two Hf)", "note": "In HSE06 these atoms have left their sites in the clean stack, by up to 3.0 Å: in charge +5, O203; in charge +2, O143 and O234. The energies and levels of such a charge include that rearrangement. A cell of twice the area moves HSE06's energy of charge +4 by -0.18 eV and +3 by -0.23 eV, so the values aren't converged to better than that. In a cell of twice the area, charge +5 relaxed to other bonds, which is part of its change there.", "HSE06": 0.55, "HISS": -0.45, "r²SCAN": 2.15}, {"member": "2.5 Å into the monoclinic HfO₂ from interface 2, monoclinic HfO₂(001) over amorphous SiO₂ (at O120, which was bonded to four Hf)", "note": "In HSE06 these atoms have left their sites in the clean stack, by up to 2.7 Å: in charge +5, N268, Hf4 and O209; in charge +4, Hf4; in charge +3, Hf4 and O209. The energies and levels of such a charge include that rearrangement. In charge +3 the atoms ended in different forms in HSE06 and r²SCAN, so part of their difference is one of structure. ", "HSE06": 1.21, "HISS": 0.4, "r²SCAN": 2.8}, {"member": "5.9 Å into the monoclinic HfO₂ from interface 2, monoclinic HfO₂(001) over amorphous SiO₂ (at O51, which was bonded to three Hf)", "note": "In HSE06's charge +5 and +4 every held start rebonded, so that the defect left the site at which it was made, or spread into the glass. A level to a charge that stayed includes that rearrangement, which needn't be undone when the carrier returns. In HSE06 these atoms have left their sites in the clean stack, by up to 2.4 Å: in charge +3 and +1, O124. The energies and levels of such a charge include that rearrangement. A cell of twice the area moves HSE06's energy of charge +5 by +0.51 eV and +4 by +0.31 eV, so the values aren't converged to better than that. In HSE06 the far atoms' potential fits the model of charge +5 poorly, so its correction is less sure.", "HSE06": 1.44, "HISS": 0.52, "r²SCAN": 2.97}], "agreement": {"margin": 0.05, "all methods": {"on_each_member's_sign": {"agree": 4, "disagree": 1}, "on_each_pair's_order": {"agree": 9, "disagree": 0, "too_close_to_tell": 1}}, "HISS against HSE06": {"on_each_member's_sign": {"agree": 4, "disagree": 1}, "on_each_pair's_order": {"agree": 9, "disagree": 0, "too_close_to_tell": 1}, "mean_difference": -0.89, "mean_absolute_difference_as_percent_of_the_mean_size": 58.9, "mean_absolute_difference_in_changes_between_members_as_percent_of_their_mean_size": 9.6}, "r²SCAN against HSE06": {"on_each_member's_sign": {"agree": 5, "disagree": 0}, "on_each_pair's_order": {"agree": 10, "disagree": 0}, "mean_difference": 1.57, "mean_absolute_difference_as_percent_of_the_mean_size": 103.6, "mean_absolute_difference_in_changes_between_members_as_percent_of_their_mean_size": 5.5}}}]}